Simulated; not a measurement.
{"material": "HfSe₃ on PtSe₂", "family": "stacked monolayers of unlike semiconductors", "design": {"first": "PtSe2", "second": "HfSe3"}, "what": "The band offsets of one monolayer on another. The barrier for an electron is the second sheet's conduction edge less the first's, and for a hole the first's valence edge less the second's. Where a sheet's two faces are of different elements, the one named last faces the other sheet. A polar sheet's free structure may be given either way up. No sheet's stability was tested. Structures are Cartesian, in Å.", "method": "The programs are VASP 6.6.1 (our patched build r9) and our DFT code, both without spin polarisation. Each free sheet is relaxed in r²SCAN+rVV10 in VASP, within its structure type, after a rough relaxation in PBEsol. Its band edges against the vacuum are from HSE06 in VASP, plus a shift by spin–orbit coupling. Its r²SCAN edges, which are given for comparison, are also VASP's, without the coupling. For PtSe₂, the spin–orbit shift is from r²SCAN in VASP. For HfSe₃, the spin–orbit shift is from r²SCAN in VASP. A slightly strained common cell gives the spacing, the binding and the dipole that joining makes, which is added to the offsets. The stack is relaxed in r²SCAN+rVV10 in VASP, with no dipole correction, and then in our DFT code, with a dipole correction, to forces of 0.03 eV/Å. Its binding and dipole are from single points in r²SCAN+rVV10 in our DFT code, with a dipole correction and without spin–orbit coupling. The common cell stands for a twisted or incommensurate stack, on which the spacing and binding depend. The sheets' mixing of states and screening of each other are left out, as are excitons, and an alloy is one ordered cell. The check against measurements used only VASP, with spin–orbit shifts from r²SCAN, so the steps in our DFT code are untested against measurement.", "check_against_measurements": {"summary": "No barrier for electrons was scored against a measurement in this family. Five between dichalcogenides of Mo, W or Pt were missed by 0.07 eV on average (Baranowski 2017, Li 2021, Catanzaro 2023, Zhao 2024, Zhang 2025). The one that was found for another sheet, from MoS₂ into BN, is converted from two measurements for holes that disagree (Xing 2020, Huberich 2026), and the calculation is 1.3 eV under their mean. The barrier for holes failed its check, mostly through doubtful measurements that it missed by up to 2.8 eV, as from WSe₂ into SnS₂ (Zribi 2019). It was 0.4 to 0.5 eV too small into BN from three dichalcogenides (Ulstrup 2019, Sushko 2020, Magorrian 2022), and 0.4 too large from MoSe₂ into PbI₂ (Xiao 2020). From WS₂ into GaS it is 0.97 eV, against 0.58 for stoichiometric GaS and 0.92 for a sulphur-poor film (Lu 2021). The least change below is a guess from those misses. No binding energy was checked.", "properties": {"barrier for electrons": {"bar": "unchecked", "least_change_taken_as_resolved": "0.6 eV"}}, "failed": {"barrier for holes": "an error in a change of 1.12 eV, against a bar of 0.35 and 1.07 for predicting no change, mostly through three doubtful measurements among nine"}}, "caution": "Some of these results are doubtful; see the notes after them.", "first": {"name": "PtSe2", "formula": "PtSe2", "structure_type": "octahedra, like CdI₂", "edges_against_the_facing_vacuum_eV": {"r2SCAN": {"valence": -5.928, "conduction": -4.34}, "HSE06": {"valence": -6.099, "conduction": -4.167}, "HSE06_with_spin_orbit_shift": {"valence": -5.895, "conduction": -4.154}}, "edges_in_this_cell's_zone": ["Γ", "0.49 Å⁻¹ from Γ"], "gap_eV": 1.741, "least_direct_gap_eV": 2.075, "vacuum_rise_from_far_to_facing_side_eV": 0.0, "before_relaxing": {"symbols": ["Se", "Pt", "Se"], "cell": [[3.6608, 0.0, 0.0], [-1.8304, 3.170346, 0.0], [0.0, 0.0, 16.888908]], "positions": [[-0.0, 2.113564, 7.0], [0.0, 0.0, 8.444454], [1.8304, 1.056782, 9.888908]]}, "relaxed": {"symbols": ["Se", "Pt", "Se"], "cell": [[3.688999, 0.0, 0.0], [-1.844499, 3.194767, 0.0], [0.0, 0.0, 16.65252]], "positions": [[-0.0, 2.129845, 7.0], [-0.0, 0.0, 8.32626], [1.844499, 1.064922, 9.65252]]}}, "second": {"name": "HfSe3", "formula": "HfSe3", "structure_type": "chains of trigonal prisms, like ZrSe₃", "edges_against_the_facing_vacuum_eV": {"r2SCAN": {"valence": -5.581, "conduction": -4.835}, "HSE06": {"valence": -5.812, "conduction": -4.623}, "HSE06_with_spin_orbit_shift": {"valence": -5.667, "conduction": -4.614}}, "edges_in_this_cell's_zone": ["Γ", "0.60 Å⁻¹ from Γ"], "gap_eV": 1.053, "least_direct_gap_eV": 1.245, "vacuum_rise_from_far_to_facing_side_eV": 0.0, "before_relaxing": {"symbols": ["Se", "Hf", "Se", "Se", "Hf", "Se", "Se", "Se"], "cell": [[3.7495, 0.0, 0.0], [0.0, 5.448172, 0.0], [0.0, 0.0, 20.192354]], "positions": [[2.812125, 4.730988, 7.0], [0.937375, 3.537263, 8.615598], [2.812125, 2.343537, 7.0], [2.812125, 3.537263, 10.597301], [2.812125, 0.813177, 11.576756], [0.937375, 0.813177, 9.595053], [0.937375, 5.067623, 13.192354], [0.937375, 2.006902, 13.192354]]}, "relaxed": {"symbols": ["Se", "Hf", "Se", "Se", "Hf", "Se", "Se", "Se"], "cell": [[3.722391, 0.0, 0.0], [0.0, 5.417273, 0.0], [0.0, 0.0, 20.156427]], "positions": [[2.791793, 4.696473, 7.0], [0.930598, 3.517202, 8.612925], [2.791793, 2.337931, 7.0], [2.791793, 3.517202, 10.576239], [2.791793, 0.808565, 11.543501], [0.930598, 0.808565, 9.580187], [0.930598, 5.046568, 13.156427], [0.930598, 1.987836, 13.156427]]}}, "alignment": "type I, with both carriers lowest in HfSe₃", "barriers_from_first_into_second_eV": {"electron": -0.59, "hole": -0.098}, "stack": {"principal_strains": [[0.0171, -0.0035], [0.0035, -0.0162]], "spacing_A": 3.401, "rigid_binding_meV_per_A2": 16.83, "rise_of_second_sheet_by_the_dipole_eV": -0.13, "before_relaxing": {"symbols": ["Se", "Pt", "Se", "Se", "Pt", "Se", "Se", "Pt", "Se", "Se", "Pt", "Se", "Se", "Pt", "Se", "Se", "Pt", "Se", "Se", "Pt", "Se", "Se", "Pt", "Se", "Se", "Pt", "Se", "Se", "Pt", "Se", "Se", "Hf", "Se", "Se", "Hf", "Se", "Se", "Se", "Se", "Hf", "Se", "Se", "Hf", "Se", "Se", "Se", "Se", "Hf", "Se", "Se", "Hf", "Se", "Se", "Se", "Se", "Hf", "Se", "Se", "Hf", "Se", "Se", "Se", "Se", "Hf", "Se", "Se", "Hf", "Se", "Se", "Se", "Se", "Hf", "Se", "Se", "Hf", "Se", "Se", "Se"], "cell": [[6.481866, 0.0, 0.0], [-0.252158, 18.427931, 0.0], [0.0, 0.0, 26.084947]], "positions": [[4.119518, 14.742344, 7.0], [3.013991, 16.585137, 8.32626], [1.958896, 14.742345, 9.65252], [0.903801, 12.899551, 7.0], [-0.201726, 14.742344, 8.32626], [5.225045, 12.899552, 9.65252], [4.16995, 11.056758, 7.0], [3.064422, 12.899551, 8.32626], [2.009328, 11.056759, 9.65252], [0.954232, 9.213965, 7.0], [-0.151295, 11.056758, 8.32626], [5.275476, 9.213966, 9.65252], [4.220381, 7.371172, 7.0], [3.114854, 9.213965, 8.32626], [2.059759, 7.371173, 9.65252], [1.004664, 5.528379, 7.0], [-0.100863, 7.371172, 8.32626], [5.325908, 5.52838, 9.65252], [4.270813, 3.685586, 7.0], [3.165286, 5.528379, 8.32626], [2.110191, 3.685587, 9.65252], [1.055096, 1.842793, 7.0], [-0.050432, 3.685586, 8.32626], [5.37634, 1.842794, 9.65252], [4.321245, -0.0, 7.0], [3.215717, 1.842793, 8.32626], [2.160622, 1e-06, 9.65252], [0.853369, 16.585137, 7.0], [0.0, 0.0, 8.32626], [5.174613, 16.585138, 9.65252], [6.614877, 10.560453, 19.084947], [0.242481, 12.764701, 17.472022], [4.715221, 11.897628, 19.084947], [5.665049, 11.229041, 15.508708], [3.483414, 12.764702, 14.541446], [4.542711, 14.300362, 16.50476], [1.474288, 11.897627, 12.92852], [5.492539, 13.631775, 12.92852], [4.496282, 7.489132, 19.084947], [4.605751, 9.693379, 17.472022], [2.596625, 8.826306, 19.084947], [3.546454, 8.157719, 15.508708], [1.364818, 9.69338, 14.541446], [2.424116, 11.229041, 16.50476], [5.837559, 8.826306, 12.92852], [3.373944, 10.560453, 12.92852], [2.377686, 4.41781, 19.084947], [2.487155, 6.622058, 17.472022], [0.47803, 5.754985, 19.084947], [1.427858, 5.086397, 15.508708], [5.728088, 6.622058, 14.541446], [0.30552, 8.157719, 16.50476], [3.718963, 5.754984, 12.92852], [1.255348, 7.489131, 12.92852], [6.740956, 1.346488, 19.084947], [0.36856, 3.550736, 17.472022], [4.8413, 2.683663, 19.084947], [5.791128, 2.015075, 15.508708], [3.609493, 3.550737, 14.541446], [4.66879, 5.086397, 16.50476], [1.600367, 2.683662, 12.92852], [5.618618, 4.41781, 12.92852], [4.370203, 16.703097, 19.084947], [4.73183, 0.479414, 17.472022], [2.470546, 18.040272, 19.084947], [3.420375, 17.371684, 15.508708], [1.490897, 0.479415, 14.541446], [2.550195, 2.015075, 16.50476], [5.71148, 18.040271, 12.92852], [3.500023, 1.346488, 12.92852], [2.251607, 13.631775, 19.084947], [2.361076, 15.836023, 17.472022], [0.351951, 14.96895, 19.084947], [1.301779, 14.300363, 15.508708], [5.602009, 15.836024, 14.541446], [0.179441, 17.371684, 16.50476], [3.592884, 14.968949, 12.92852], [1.129269, 16.703097, 12.92852]]}, "relaxed": {"symbols": ["Se", "Pt", "Se", "Se", "Pt", "Se", "Se", "Pt", "Se", "Se", "Pt", "Se", "Se", "Pt", "Se", "Se", "Pt", "Se", "Se", "Pt", "Se", "Se", "Pt", "Se", "Se", "Pt", "Se", "Se", "Pt", "Se", "Se", "Hf", "Se", "Se", "Hf", "Se", "Se", "Se", "Se", "Hf", "Se", "Se", "Hf", "Se", "Se", "Se", "Se", "Hf", "Se", "Se", "Hf", "Se", "Se", "Se", "Se", "Hf", "Se", "Se", "Hf", "Se", "Se", "Se", "Se", "Hf", "Se", "Se", "Hf", "Se", "Se", "Se", "Se", "Hf", "Se", "Se", "Hf", "Se", "Se", "Se"], "cell": [[6.481866, 0.0, 0.0], [-0.252158, 18.427931, 0.0], [0.0, 0.0, 26.284267]], "positions": [[3.950599, 15.038911, 7.074164], [2.842897, 16.818147, 8.461031], [1.768227, 14.910094, 9.692859], [0.729635, 13.190419, 6.993142], [-0.379391, 14.975716, 8.381316], [5.027055, 13.078038, 9.608104], [3.999622, 11.329814, 6.937348], [2.883517, 13.135649, 8.300102], [1.817756, 11.257618, 9.551998], [0.785758, 9.454596, 6.930637], [6.151992, 11.294681, 8.248857], [5.084324, 9.453355, 9.550921], [4.071256, 7.583244, 6.970484], [2.944891, 9.453983, 8.23207], [1.891979, 7.643884, 9.58746], [0.86188, 5.730094, 7.048319], [-0.261194, 7.612963, 8.282922], [5.167408, 5.81505, 9.662857], [4.133664, 3.888419, 7.128843], [3.013964, 5.770919, 8.355062], [1.955444, 3.974015, 9.746485], [0.92035, 2.068947, 7.181017], [6.28264, 3.927477, 8.436399], [5.227013, 2.097002, 9.799704], [4.170643, 0.254918, 7.189501], [3.063371, 2.082841, 8.497198], [1.991187, 0.219143, 9.805187], [0.697467, 16.86296, 7.145705], [-0.159995, 0.235339, 8.494832], [4.9982, 16.771937, 9.761127], [0.26164, 10.419552, 19.251714], [0.347955, 12.616726, 17.636851], [4.796244, 11.747689, 19.252326], [5.76728, 11.077529, 15.671631], [3.59117, 12.61852, 14.679289], [4.645616, 14.152929, 16.65161], [1.548988, 11.749848, 13.094978], [5.640319, 13.496254, 13.102811], [4.621714, 7.347585, 19.257168], [4.708422, 9.545862, 17.644534], [2.673741, 8.674965, 19.256316], [3.648419, 8.009, 15.6757], [1.469593, 9.541083, 14.686278], [2.53151, 11.08126, 16.649492], [5.926791, 8.66234, 13.065914], [3.494698, 10.418875, 13.04259], [2.503272, 4.277506, 19.264666], [2.587175, 6.473718, 17.646472], [0.554429, 5.603657, 19.260298], [1.526886, 4.933253, 15.682615], [5.821786, 6.468242, 14.69363], [0.405193, 8.009908, 16.656007], [3.789535, 5.588695, 13.06697], [1.382933, 7.319672, 13.115855], [0.386958, 1.203457, 19.266145], [0.469121, 3.401548, 17.653553], [4.918187, 2.527193, 19.266695], [5.892467, 1.865626, 15.685196], [3.710534, 3.397959, 14.687807], [4.767028, 4.933481, 16.660228], [1.664728, 2.516745, 13.093808], [5.746546, 4.27253, 13.073222], [4.499062, 16.558997, 19.265792], [4.835056, 0.329963, 17.652625], [2.548606, 17.882896, 19.262029], [3.525376, 17.223355, 15.679468], [1.59914, 0.329142, 14.701833], [2.654838, 1.868456, 16.664578], [5.795467, 17.910359, 13.098985], [3.621118, 1.201673, 13.068594], [2.379462, 13.485577, 19.256971], [2.466953, 15.686788, 17.648586], [0.430337, 14.811149, 19.252706], [1.412028, 14.158858, 15.672929], [5.706156, 15.696208, 14.688648], [0.283717, 17.220442, 16.664264], [3.687569, 14.816238, 13.041176], [1.250833, 16.567878, 13.063231]]}}, "notes_on_the_results": {"warnings": ["One barrier is too near zero for this method to settle the type of alignment."]}, "run_times": ["relaxation in r²SCAN+rVV10, in our DFT code (78 atoms): 178 s on 16 vCPUs (AMD EPYC).", "single point in r²SCAN+rVV10, in our DFT code, 2 runs (48 to 78 atoms): 65 to 208 s each on 16 vCPUs (AMD EPYC, Intel Xeon).", "single point in r²SCAN+rVV10, in our DFT code (30 atoms): 64 s on 8 vCPUs (AMD EPYC)."]}